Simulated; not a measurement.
{"what": "Modifying a surface, as before an etch: added F, on bare β-Mo₂N(001)", "coverage": "16 F atoms in the cell, which is 11.1 per nm², or 2 for each (1×1) cell of the unreconstructed face", "series": "The coverage changes, through 1, 4, 8, 12, 16, 24 and 32 in the cell.", "method": "Plane-wave PAW DFT in our DFT code, with a smooth cutoff centred on 570 eV, a Γ-centred 3×3 mesh, a dipole correction, and Gaussian smearing of 0.2 eV, extrapolated to zero. Slabs and gases were relaxed in r²SCAN+rVV10. RPBE and rev-vdW-DF2 are single points on the r²SCAN+rVV10 structures and lattice, and of those only rev-vdW-DF2 has dispersion. The cell keeps the untreated lattice, so a modified layer can be strained. Energies have no zero-point, thermal or spin–orbit terms, and none is a barrier. Each slab's energy had a search for lower electronic states, spin-polarised ones included. Each gas is the lowest of a few shapes, in each functional's own lowest spin, which needn't be the measured ground state.", "starting_surface": "Mo₆₄N₃₂, over 144.3 Å². The slab was cut from the bulk crystal, with 4 atomic layers. The lowest 2 are held at the bulk's places. The best arrangements from annealing with the learned potential PET-MAD-S were at most 0.01 eV lower in DFT. In r²SCAN+rVV10 this slab is slightly lower with weak magnetic moments, which may be an artefact of the functional.", "search": "Basin hopping with short anneals, on the learned potentials PET-MAD-XS and PET-MAD-S (1.6), which have no spin, tried 24,723 structures, with the added atoms on the surface, in its bonds and beneath it. From the lowest, 200 more were tried on another learned potential. The surface's own atoms could move, but none was added or lost. A structure didn't count if a molecule had come off, if two like added atoms had bonded, if one lay among the held atoms, or if it stood over 6 Å above the starting top. DFT calculated 12 of them and relaxed 2, with PET-MAD-S choosing the optimiser's steps. 8 others went uncalculated, for want of time. The lowest in this cell needn't be the real surface's form, nor one that it can reach.", "known_errors": "This surface's values haven't been checked against measurements. On elemental metals, r²SCAN+rVV10 overbound 14 measured adatoms by a mean 12% of their bonds (0.41 eV), and RPBE erred by 5%. Against nine measured enthalpies of reactions among main-group gases, the bare electronic energies were off by a mean 2% (0.16 eV) in r²SCAN+rVV10, 8% in RPBE, 5% in rev-vdW-DF2 and 2% in HSE06. Against four of tungsten's fluorides, which also lack spin–orbit coupling, r²SCAN+rVV10 overbound by a mean 7% (0.9 eV). Removal energies haven't been checked against measurements, and aren't etch rates. They can jump by several eV between coverages, with how well the hole heals. Of about 1,600 whose remaining atoms another calculation also reached, a fifth were over 10% lower with the rest in its lowest known form. RPBE's removal energies can be far below the others'. In one test each on Si, TiN and HfO₂, relaxing the slabs in RPBE at its own volume raised them by 1, 5 and 19% (up to 0.65 eV), which closed under a fifth of that difference. A second search, twice as hard and from another seed, ended over 0.05 eV a cell above or below the first in 3 of 78 plain overlayers, and in 33 of 76 rebuilt layers. Those 33 differed by a median 3% of the mean reaction energy (0.04 eV), and four by over 10%. On the same structures and one k-point, VASP differed from our DFT code by a mean 0.7% in both 173 reaction energies (0.01 eV) and 100 removal energies (0.03 eV).", "doubts": ["Some of these results are doubtful; see the notes after them."], "lowest_structure_in_r²SCAN+rVV10": "The added atoms lie on the surface, and break none of its back bonds.", "reaction_energies_eV (negative is downhill)": [{"reaction": "1/2 F₂(g) → F(surface)", "mean_from_the_starting_surface": {"r²SCAN+rVV10": -4.07, "RPBE": -3.5, "rev-vdW-DF2": -3.83}, "methods_on_its_sign": "they agree", "mean_from_12_to_16_in_the_cell": {"r²SCAN+rVV10": -3.89, "RPBE": -3.44, "rev-vdW-DF2": -3.74}}, {"reaction": "F(g) → F(surface)", "mean_from_the_starting_surface": {"r²SCAN+rVV10": -4.94, "RPBE": -4.48, "rev-vdW-DF2": -5.01}, "methods_on_its_sign": "they agree"}, {"reaction": "HF(g) → F(surface) + 1/2 H₂(g)", "mean_from_the_starting_surface": {"r²SCAN+rVV10": -1.26, "RPBE": -0.8, "rev-vdW-DF2": -1.12}, "methods_on_its_sign": "they agree"}], "taking_off_an_atom": {"about": "The energy to take one atom of the surface into the gas, alone or with ligands from within 5 Å. PET-MAD-S ranked up to 12 unlike atoms that have enough within that reach, mostly with only their own and the nearest others, and DFT relaxed what the easiest of those left behind. That had no further search, so each value is an upper bound on its reaction's energy in this cell. A lone atom was taken from a modified site. Bonds and moves are net changes, since a like atom can drop into the hole. Only these products were tried.", "from_this_surface": [{"leaves_as": "MoF(g)", "its_unpaired_electrons_in_r²SCAN+rVV10": 5, "energy_eV": {"r²SCAN+rVV10": 6.6, "RPBE": 5.54, "rev-vdW-DF2": 7.19}, "methods_on_the_sign": "they agree", "bonds_cut": {"Mo–N": 3}, "its_ligands": "It had 1 of its 1 ligand already.", "atoms_tried": 3, "largest_move_of_the_rest_Å": 0.18, "doubts": ["Some of these results are doubtful; see the notes after them."], "notes_on_the_results": {"doubts": ["It's magnetic in r²SCAN+rVV10 (4.9 μB over all atoms) but hardly or not at all in RPBE, so that may be r²SCAN's known excess of magnetism."]}}, {"leaves_as": "MoF₆(g)", "its_unpaired_electrons_in_r²SCAN+rVV10": 0, "energy_eV": {"r²SCAN+rVV10": 5.98, "RPBE": 3.52, "rev-vdW-DF2": 5.53}, "methods_on_the_sign": "they agree", "bonds_cut": {"Mo–F": 5, "Mo–N": 3}, "net_bonds_gained_by_the_rest": {"Mo–F": 2}, "its_ligands": "It had 1 of its 6 ligands, and took 5 from other atoms.", "atoms_tried": 2, "largest_move_of_the_rest_Å": 1.68, "doubts": ["Some of these results are doubtful; see the notes after them."], "notes_on_the_results": {"doubts": ["It's magnetic in r²SCAN+rVV10 (7.2 μB over all atoms) but hardly or not at all in RPBE, so that may be r²SCAN's known excess of magnetism."]}}, {"leaves_as": "NF₃(g)", "its_unpaired_electrons_in_r²SCAN+rVV10": 0, "energy_eV": {"r²SCAN+rVV10": 12.78, "RPBE": 10.68, "rev-vdW-DF2": 12.2}, "methods_on_the_sign": "they agree", "bonds_cut": {"Mo–N": 5, "Mo–F": 3}, "its_ligands": "It had none of its 3 ligands, and took 3 from other atoms.", "atoms_tried": 1, "largest_move_of_the_rest_Å": 0.88, "doubts": ["Some of these results are doubtful; see the notes after them."], "notes_on_the_results": {"doubts": ["It's magnetic in r²SCAN+rVV10 (6.4 μB over all atoms) but hardly or not at all in RPBE, so that may be r²SCAN's known excess of magnetism."]}}], "from_the_starting_surface": [{"leaves_as": "Mo(g)", "its_unpaired_electrons_in_r²SCAN+rVV10": 6, "energy_eV": {"r²SCAN+rVV10": 6.78, "RPBE": 6.46, "rev-vdW-DF2": 7.76}, "methods_on_the_sign": "they agree", "bonds_cut": {"Mo–N": 3}, "atoms_tried": 3, "largest_move_of_the_rest_Å": 0.22, "doubts": ["Some of these results are doubtful; see the notes after them."], "notes_on_the_results": {"doubts": ["It's magnetic in r²SCAN+rVV10 (8.7 μB over all atoms) but hardly or not at all in RPBE, so that may be r²SCAN's known excess of magnetism.", "In r²SCAN+rVV10 the program warned of: unconfirmed state.", "In RPBE the program warned of: unconfirmed state.", "In rev-vdW-DF2 the program warned of: unconfirmed state."]}}]}, "the_modified_layer": {"about": "All in r²SCAN+rVV10, as means over each group. For the surface's own atoms, two numbers are the values before and after the modification. Bonds are judged by distance. A back bond joins two of the starting surface's atoms, other than H and terminal groups, and counts as broken once it's 25% longer or another atom has gone into it. ICOHP (more negative for a stronger covalent bond, and not a bond energy) and the bond order ICOBI come from our DFT code's own, still provisional projection, and compare only between bonds of the same elements. Bader's charges are left out where their basins are in doubt. Löwdin's depend on the projection, and show only trends.", "added_atoms": [{"atoms": "16 F, bonded to 1 Mo", "height_over_those_Å": 1.85, "Bader_charge_e": -0.56, "Löwdin_charge_e": -0.36, "F–Mo": {"length_Å": 1.845, "ICOHP_eV": -6.17, "ICOBI": 0.76}}], "lowest_and_highest_added_atom_over_the_starting_top_Å": [1.47, 1.61], "mean_distance_to_the_nearest_like_added_atom_Å": {"F": 3.01}, "the_surface's_atoms": [{"atoms": "16 Mo, bonded to 1 F of the added atoms", "rise_Å": 0.04, "Bader_charge_e": [0.78, 1.34], "change_of_Löwdin_charge_e": 0.38, "back_bonds_an_atom": {"before": 3.5, "kept": 3.5}, "kept_back_bonds": {"to": "Mo, N", "length_Å": [2.284, 2.288], "ICOHP_eV": [-3.37, -3.27], "ICOBI": [0.595, 0.535]}}], "broken_back_bonds_in_the_cell": 0, "the_cell's_net_and_summed_absolute_moments_μB": {"before": [2.09, 7.2], "after": [-0.0, 3.8], "note": "3.5 of that last sum lies on the held atoms at the slab's back, and not in the modified layer."}}, "levels_eV": {"work_function_before_and_after": {"r²SCAN+rVV10": [3.79, 7.51], "RPBE": [3.61, 7.14], "rev-vdW-DF2": [4.12, 7.5]}, "its_change": {"r²SCAN+rVV10": 3.73, "RPBE": 3.53, "rev-vdW-DF2": 3.38}}, "other_structures": {"others_that_r²SCAN+rVV10_relaxed_to_within_0.01_to_0.2_eV_a_cell": 0, "some_with_other_sites_or_bonds (which needn't be the next lowest)": [{"r²SCAN+rVV10_energy_above_this_one_eV_a_cell": 1.84, "added_atoms": "16 F bonded to 2 Mo. Broken bonds of the surface's own: 12. New ones: 16."}]}, "structure": {"about": "Relaxed in r²SCAN+rVV10, in Cartesian Å, and without its 48 deepest atoms.", "cell": [[12.014, 0.0, 0.0], [0.0, 12.014, 0.0], [0.0, 0.0, 26.0]], "added": ["F 7.51 1.50 9.97", "F 4.51 10.51 9.97", "F 4.51 4.51 9.97", "F 7.51 7.51 9.97", "F 1.50 7.51 9.97", "F 10.51 4.51 9.97", "F 10.51 10.51 9.97", "F 1.50 1.50 9.97", "F 4.51 1.50 9.83", "F 10.51 1.50 9.83", "F 10.51 7.51 9.83", "F 4.51 7.51 9.83", "F 7.51 4.51 9.83", "F 7.51 10.51 9.83", "F 1.50 10.51 9.83", "F 1.50 4.51 9.83"], "others": ["Mo 4.51 10.52 8.15", "Mo 7.52 1.51 8.15", "Mo 4.51 4.51 8.15", "Mo 7.52 7.51 8.15", "Mo 10.52 4.51 8.15", "Mo 1.51 7.51 8.15", "Mo 10.52 10.52 8.15", "Mo 1.51 1.51 8.15", "N 6.01 6.01 8.09", "N 0.00 0.01 8.09", "N 0.00 6.01 8.09", "N 6.01 0.01 8.09", "N 3.01 9.02 8.09", "N 9.02 9.02 8.09", "N 9.02 3.01 8.09", "N 3.01 3.01 8.09", "Mo 4.50 1.50 7.97", "Mo 4.50 7.50 7.97", "Mo 10.51 7.50 7.97", "Mo 10.51 1.50 7.97", "Mo 7.50 4.50 7.97", "Mo 7.50 10.51 7.97", "Mo 1.50 10.51 7.97", "Mo 1.50 4.50 7.97", "Mo 3.00 12.01 6.30", "Mo 6.01 3.00 6.30", "Mo 3.00 6.01 6.30", "Mo 6.01 9.01 6.30", "Mo 9.01 6.01 6.30", "Mo 12.01 9.01 6.30", "Mo 9.01 12.01 6.30", "Mo 12.01 3.00 6.30", "N 4.51 4.50 6.04", "N 4.51 10.51 6.04", "N 10.51 10.51 6.04", "N 10.51 4.50 6.04", "N 1.50 1.50 6.04", "N 1.50 7.51 6.04", "N 7.51 7.51 6.04", "N 7.51 1.50 6.04", "Mo 6.01 6.01 6.01", "Mo 6.01 0.00 6.01", "Mo 12.01 0.00 6.01", "Mo 12.01 6.01 6.01", "Mo 3.00 9.01 6.01", "Mo 9.01 9.01 6.01", "Mo 9.01 3.00 6.01", "Mo 3.00 3.00 6.01"]}, "notes_on_the_results": {"doubts": ["It's magnetic in r²SCAN+rVV10 (3.8 μB over all atoms) but hardly or not at all in RPBE, so that may be r²SCAN's known excess of magnetism.", "Of the starting surface: It's magnetic in r²SCAN+rVV10 (7.2 μB over all atoms) but hardly or not at all in RPBE, so that may be r²SCAN's known excess of magnetism."]}, "run_times": ["r²SCAN+rVV10 relaxation of the starting surface in our DFT code, with other functionals' single points (96 atoms): 3,302 s on 32 vCPUs (AMD EPYC).", "r²SCAN+rVV10 relaxations of a gas in our DFT code, with other functionals' single points, 8 runs (1 to 7 atoms): 29 to 3,183 s each on 8 vCPUs (AMD EPYC, Intel Xeon).", "relaxations with the treatment undone, on the learned potential PET-MAD-S (1.6): 33 s on 32 vCPUs (Intel Xeon 6975P-C).", "r²SCAN+rVV10 relaxations of the surfaces that products leave behind, in our DFT code, with other functionals' single points (95 atoms): 12,346 s on 32 vCPUs (AMD EPYC).", "basin hopping on the learned potentials PET-MAD-XS and PET-MAD-S (1.6), 2 runs (112 atoms): 3,227 to 3,491 s each on 16 vCPUs (AMD EPYC).", "random changes to structures, with no calculation: 7 s on 4 vCPUs (Intel Xeon).", "relaxations with a learned potential, and not DFT (112 atoms): 12 s on one shared H100.", "r²SCAN+rVV10 relaxations of a coverage's candidates in our DFT code, with other functionals' single points (112 atoms): 20,879 s on 32 vCPUs (AMD EPYC).", "r²SCAN+rVV10 relaxations of the surfaces that products leave behind, in our DFT code, with other functionals' single points (108 atoms): 17,879 s on 60 vCPUs (AMD EPYC).", "a look for atoms to remove, on the learned potential PET-MAD-S (1.6): 36 s on 32 vCPUs (AMD EPYC 9755)."]}